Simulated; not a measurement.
{"formula": "ZrZnGa6", "space_group": "Cmmm", "property": "electric field gradients and quadrupole couplings", "method": {"name": "r²SCAN", "program": "dft", "known_error": "In our tests on 74 crystals, none a known magnet or with a U, 83 quadrupole couplings lay typically 10% from the measured ones, but small ones can be far off, and in four salts with nearly degenerate d orbitals Fe's Mössbauer splittings were mostly 1.6 to 3 times too large."}, "notes": ["The gradients are for atoms at rest. Vzz is the tensor's principal value of largest size. A coupling is the size of eQVzz/h, for the isotope's tabulated quadrupole moment Q (Stone, IAEA, INDC(NDS)-0833, 2021). A site's number counts its element's sites in the structure's order.", "The gradients are those of the magnetic state, whose order, uneven filling of the orbitals or slight distortion can give a site a gradient or an asymmetry that the structure's symmetry forbids. Where it makes a site's atoms differ, the largest is given. An NQR line leaves out the hyperfine field of that order, which would split it."], "caution": "Some of these results are doubtful; see the notes after them.", "structure": {"cell": {"a": 6.06, "b": 9.351, "c": 4.897}, "sites": [["Zr", "2a", 0, 0, 0], ["Zn", "2b", 0.5, 0, 0], ["Ga", "4e", 0.25, 0.25, 0], ["Ga", "4h", 0.2952, 0, 0.5], ["Ga", "4j", 0, 0.2052, 0.5]], "relaxed_in": "r²SCAN", "starting_structure": "a calculated one from the Alexandria database"}, "values": {"sites": {"Zr": {"Vzz_1e21_V_per_m2": 3.36, "asymmetry": 0.53, "isotope": "91Zr", "quadrupole_coupling_size_MHz": 14.3, "highest_NQR_line_MHz": 4.08}, "Zn": {"Vzz_1e21_V_per_m2": -4.57, "asymmetry": 0.39, "isotope": "67Zn", "quadrupole_coupling_size_MHz": 13.5, "highest_NQR_line_MHz": 3.93}, "Ga1": {"Vzz_1e21_V_per_m2": -9.82, "asymmetry": 0.22, "Vzz_axis": "towards a neighbouring Zr", "isotope": "69Ga", "quadrupole_coupling_size_MHz": 40.6, "highest_NQR_line_MHz": 20.5}, "Ga2": {"Vzz_1e21_V_per_m2": 6.77, "asymmetry": 0.75, "Vzz_axis": "along b", "isotope": "69Ga", "quadrupole_coupling_size_MHz": 28.0, "highest_NQR_line_MHz": 15.3}, "Ga3": {"Vzz_1e21_V_per_m2": -3.2, "asymmetry": 0.06, "Vzz_axis": "along c", "isotope": "69Ga", "quadrupole_coupling_size_MHz": 13.2, "highest_NQR_line_MHz": 6.62}}}, "ground_state": {"method": "r²SCAN", "program": "dft", "energy_above_hull_meV_per_atom": 137, "magnetic_order": "antiferromagnetic", "kind_of_order_is_decided_in_this_method": false}, "notes_on_the_results": {"notes": ["At Ga3, a coarser mesh of k-points changes the gradient by 6%.", "By Löwdin's projections, Ga1's p orbital along the axis of Vzz holds 0.83 electrons, and the two across it 0.62 each on average; Ga2's p orbital along the axis of Vzz holds 0.61 electrons, and the two across it 0.81 each on average; Ga3's p orbital along the axis of Vzz holds 0.70 electrons, and the two across it 0.62 each on average. These counts move charge from anions to cations, so they compare only between sites with like neighbours, and to about 0.03 electron. In our tests such counts followed large changes of a gradient, but not always those of about 10%.", "At Zr and Zn, a coarser mesh of k-points may change the gradient by up to a quarter, or by 0.04 × 10²¹ V/m² where it is small.", "The remaining notes are on the crystal's structure and ground state.", "The magnetic order is undecided, since the lowest states are too close to rank with confidence. DFT often gives a metal weak moments that the real one lacks, so this one's may not be real."]}, "run_times": {"this_property": ["r²SCAN single point with electric field gradients, 2 runs (16 atoms, spin-polarised): 72 s (320 k-points) and 2.1 min (700 k-points) on 16 vCPUs (Intel Xeon).", "r²SCAN single point (16 atoms, 336 k-points, spin-polarised): 1.9 min on 16 vCPUs (Intel Xeon).", "Together these used 82 vCPU-minutes."]}}